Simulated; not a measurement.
{"formula": "NaAg(BF4)2", "space_group": "R-3", "property": "electric field gradients and quadrupole couplings", "method": {"name": "r²SCAN", "program": "dft", "known_error": "In our tests on 74 crystals, 83 quadrupole couplings of various elements lay typically 10% from the measured ones, and within 25% four times in five, though small ones can be far off."}, "notes": ["The gradients are for atoms at rest. Vzz is the tensor's principal value of largest size. A coupling is the size of eQVzz/h, for the isotope's tabulated quadrupole moment Q (Stone, IAEA, INDC(NDS)-0833, 2021). A site's number counts its element's sites in the structure's order.", "The remaining notes are on the crystal's structure and ground state.", "r²SCAN puts Cu's and Ag's filled d levels too high, so such a compound's gap is typically 1 to 2 eV too narrow, and can close."], "structure": {"cell": {"a": 5.031, "c": 18.737}, "sites": [["Na", "3a", 0, 0, 0], ["Ag", "3b", 0, 0, 0.5], ["B", "6c", 0, 0, 0.264], ["F", "6c", 0, 0, 0.3385], ["F", "18f", 0.0358, 0.4655, 0.4276]], "relaxed_in": "r²SCAN", "starting_structure": "a calculated one from the Alexandria database"}, "values": {"sites": {"Na": {"Vzz_1e21_V_per_m2": -0.98, "asymmetry": 0.0, "isotope": "23Na", "quadrupole_coupling_size_MHz": 2.48, "highest_NQR_line_MHz": 1.24}, "Ag": {"Vzz_1e21_V_per_m2": 1.04, "asymmetry": 0.0}, "B": {"Vzz_1e21_V_per_m2": -0.061, "asymmetry": 0.0, "Vzz_axis": "along c (towards a neighbouring F)", "isotope": "11B", "quadrupole_coupling_size_MHz": 0.06, "highest_NQR_line_MHz": 0.03}, "F1": {"Vzz_1e21_V_per_m2": 14.4, "asymmetry": 0.0}, "F2": {"Vzz_1e21_V_per_m2": 13.6, "asymmetry": 0.2}}}, "ground_state": {"method": "r²SCAN", "program": "dft", "energy_above_hull_meV_per_atom": 22, "magnetic_order": "none"}, "notes_on_the_results": {"notes": ["By Löwdin's projections, B's p orbital along the axis of Vzz holds 0.52 electrons, and the two across it 0.52 each on average. These counts move charge from anions to cations, so they compare only between sites with like neighbours, and to about 0.03 electron. In our tests an imbalance of under 0.2 electron followed the gradient poorly."]}, "run_times": {"this_property": ["r²SCAN single point with electric field gradients (12 atoms, 320 k-points): 13 s on 4 vCPUs (Intel Xeon).", "r²SCAN single point (12 atoms, 320 k-points): 21 s on 4 vCPUs (Intel Xeon).", "Together these used 2.3 vCPU-minutes."]}}